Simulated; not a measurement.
{"formula": "Tl6Mn3Br14", "space_group": "P1", "property": "relaxed structure and formation energy", "method": {"name": "r²SCAN+U+rVV10 (U = 1.7 eV on Mn)", "program": "our DFT code", "known_error": "On oxides and halides with a U in our tests, it missed measured formation enthalpies by 0.03 eV per atom and volumes by 2% on average. Its competing phases and elements may have used any of our builds. Put on one zero, their energies agreed within 0.13 meV per atom in nine of ten, but about one magnetic run in fifty ended in another state."}, "notes": ["A learned potential took the relaxation's first steps, and DFT finished it. No distortion of lower symmetry was looked for, except any that an order of spins or orbitals brings, so the crystal may be unstable against one.", "The values with spin–orbit coupling rest on a further run, with no atom moved and the spins started along c. All the others leave it out. In our tests on six compounds, our DFT code and VASP differed by 0.01 eV per atom on average in the coupling's effect on the formation energy.", "The hull is built from a list of measured and predicted phases of these elements, in the same method. Most of those were relaxed by a learned potential and then loosely by DFT, which in a few left the potential's cell as it was.", "The energies of the metals with a U, and of O₂, F₂ and Cl₂, each have a shift that is fitted to measured formation enthalpies.", "A label such as Tl1 counts that element's sites, in the structure's order.", "The formation energy is relative to hcp Tl, Mn's fitted energy and solid Br₂.", "In our tests on five chlorides and bromides, the gap in r²SCAN with a U was up to 1.5 eV too narrow.", "r²SCAN+U+rVV10 can choose the wrong magnetic order, or give one to a crystal that really has none."], "caution": "Some of these results are doubtful; see the notes after them.", "structure": {"cell": {"a": 6.688, "b": 11.401, "c": 19.169, "alpha": 90.98, "beta": 90.06, "gamma": 90.11}, "sites": [["Tl", "1a", 0, 0, 0], ["Tl", "1a", 0.0042, 0.7264, 0.2808], ["Tl", "1a", 0.0143, 0.3095, 0.2723], ["Tl", "1a", 0.0267, 0.5156, 0.5155], ["Tl", "1a", 0.4638, 0.733, 0.115], ["Tl", "1a", 0.4723, 0.2876, 0.0838], ["Tl", "1a", 0.4799, 0.5526, 0.8807], ["Tl", "1a", 0.4924, 0.2253, 0.6083], ["Tl", "1a", 0.4991, 0.8092, 0.5897], ["Tl", "1a", 0.5192, 0.0219, 0.3613], ["Tl", "1a", 0.9806, 0.8181, 0.7664], ["Tl", "1a", 0.99, 0.2628, 0.7993], ["Mn", "1a", 0.0552, 0.5261, 0.0309], ["Mn", "1a", 0.0906, 0.0198, 0.4973], ["Mn", "1a", 0.5719, 0.0245, 0.8493], ["Mn", "1a", 0.5918, 0.5157, 0.3807], ["Mn", "1a", 0.7276, 0.5233, 0.7046], ["Mn", "1a", 0.736, 0.0232, 0.18], ["Br", "1a", 0.1628, 0.0151, 0.6236], ["Br", "1a", 0.1776, 0.511, 0.1559], ["Br", "1a", 0.1805, 0.3557, 0.9585], ["Br", "1a", 0.1963, 0.7126, 0.9808], ["Br", "1a", 0.1979, 0.0225, 0.8469], ["Br", "1a", 0.2159, 0.5184, 0.3799], ["Br", "1a", 0.2553, 0.8489, 0.4371], ["Br", "1a", 0.2686, 0.1867, 0.4365], ["Br", "1a", 0.4157, 0.5114, 0.5581], ["Br", "1a", 0.4783, 0.0032, 0.0794], ["Br", "1a", 0.4791, 0.8512, 0.2627], ["Br", "1a", 0.4895, 0.6951, 0.7333], ["Br", "1a", 0.4914, 0.1862, 0.2565], ["Br", "1a", 0.4966, 0.3588, 0.7499], ["Br", "1a", 0.6743, 0.5157, 0.2546], ["Br", "1a", 0.682, 0.5297, 0.0342], ["Br", "1a", 0.6855, 0.0348, 0.7233], ["Br", "1a", 0.6898, 0.1957, 0.9224], ["Br", "1a", 0.7041, 0.8388, 0.9013], ["Br", "1a", 0.7137, 0.0249, 0.4927], ["Br", "1a", 0.7683, 0.6868, 0.4385], ["Br", "1a", 0.7826, 0.3514, 0.4405], ["Br", "1a", 0.9269, 0.0204, 0.3063], ["Br", "1a", 0.9303, 0.8379, 0.137], ["Br", "1a", 0.9331, 0.3622, 0.6261], ["Br", "1a", 0.9397, 0.1937, 0.1274], ["Br", "1a", 0.9488, 0.6802, 0.6175], ["Br", "1a", 0.9597, 0.5454, 0.8098]], "relaxed_in": "r²SCAN+U+rVV10 (U = 1.7 eV on Mn)", "before_relaxation": {"source": "a calculated one from the Alexandria database", "space_group": "P3", "cell": {"a": 11.726, "c": 7.125}, "sites": [["Tl", "3d", 0.0496, 0.4715, 0], ["Tl", "3d", 0.2799, 0.1989, 0.5209], ["Mn", "1a", 0, 0, 0.095], ["Mn", "1b", "1/3", "2/3", 0.5835], ["Mn", "1c", "2/3", "1/3", 0.7389], ["Br", "1a", 0, 0, 0.7434], ["Br", "1b", "1/3", "2/3", 0.2343], ["Br", "3d", 0.068, 0.2235, 0.225], ["Br", "3d", 0.1913, 0.7496, 0.7223], ["Br", "3d", 0.4696, 0.2608, 0.938], ["Br", "3d", 0.5387, 0.1367, 0.5425]]}}, "values": {"formation_energy_eV_per_atom": -0.965, "energy_above_hull_meV_per_atom": 64, "band_gap_eV": 0.37, "gap_is_direct": false, "least_direct_gap_eV": 0.43, "density_g_per_cm3": 5.7, "volume_Å3_per_atom": 31.77, "magnetic_order": "ferrimagnetic", "kind_of_order_is_decided_in_this_method": false, "net_moment_μB_per_formula_unit": 5.0, "formation_energy_with_spin_orbit_eV_per_atom": -0.922, "band_gap_with_spin_orbit_eV": 0.4, "dimensions_of_bonding": 3, "is_polar": true, "nearest_neighbours_Å": {"Mn–Br": 2.47, "Tl–Br": 2.7}, "neighbours": {"Tl1, Tl2, Tl6 and Tl12": "8 Br at 3.09 to 3.82 Å [more Br from 3.81 Å]", "Tl3, Tl8 and Tl9": "7 Br at 3.06 to 3.67 Å [more Br from 3.78 Å]", "Tl4 and Tl10": "6 Br at 2.70 to 3.03 Å [TlBr₆ trigonal prism]", "Tl5": "6 Br at 3.12 to 3.36 Å [TlBr₆ trigonal prism; 1 more Br at 3.79 Å]", "Tl7 and Tl11": "8 Br at 3.13 to 3.77 Å [more Br from 4.39 Å]", "Mn1, Mn2, Mn3 and Mn4": "4 Br at 2.47 to 2.56 Å [MnBr₄ tetrahedron, angles 98 to 121°]", "Mn5": "5 Br at 2.55 to 2.88 Å [MnBr₅ square pyramid]", "Mn6": "6 Br at 2.59 to 3.07 Å [MnBr₆ octahedron, uneven bonds, angles 78 to 103°]", "Br1 and Br15": "1 Mn at 2.47 to 2.48 Å and 2 Tl at 3.27 to 3.31 Å", "Br2, Br10, Br12, Br14, Br26 and Br28": "1 Mn at 2.54 to 2.59 Å and 4 Tl at 3.06 to 3.82 Å", "Br3, Br4, Br5, Br16, Br17, Br18, Br19 and Br24": "1 Mn at 2.50 to 2.60 Å and 3 Tl at 3.09 to 3.60 Å", "Br6, Br20, Br21, Br23 and Br25": "1 Mn at 2.51 to 2.74 Å and 3 Tl (1 at 2.83 to 3.01 and 2 at 3.35 to 3.67 Å)", "Br7": "1 Mn at 2.50 Å and 3 Tl (1 at 3.03, 1 at 3.38 and 1 at 3.69 Å)", "Br8 and Br22": "1 Mn at 2.54 to 2.56 Å and 2 Tl (1 at 2.85 to 2.89 and 1 at 3.60 to 3.64 Å)", "Br9": "3 Tl (1 at 2.73, 1 at 3.45 and 1 at 3.48 Å)", "Br11": "3 Tl (1 at 2.70, 1 at 3.12 and 1 at 3.50 Å) and 1 Mn at 3.07 Å", "Br13": "3 Tl (1 at 2.78, 1 at 3.50 and 1 at 3.53 Å) and 1 Mn at 2.86 Å", "Br27": "3 Tl (1 at 2.74, 1 at 3.24 and 1 at 3.40 Å) and 1 Mn at 2.88 Å"}, "shortest_distances_of_other_pairs_Å": {"Tl–Mn": 3.77}, "lowest_mixture_of_other_formulas": [{"formula": "TlMnBr3", "space_group": "Pnma", "share_of_atoms": 0.652, "formation_energy_eV_per_atom": -1.159, "structure_is_by_analogy": true}, {"formula": "Tl2Br3", "space_group": "C2/c", "share_of_atoms": 0.29, "formation_energy_eV_per_atom": -0.826, "structure_is_from": "the Materials Project"}, {"formula": "TlBr3", "space_group": "C2/m", "share_of_atoms": 0.058, "formation_energy_eV_per_atom": -0.577, "structure_is_by_analogy": true}], "energy_above_that_mixture_meV_per_atom": 64}, "notes_on_the_results": {"notes": ["The crystal's relaxation began in space group P3 with 23 atoms in the primitive cell, and didn't keep that symmetry.", "Through its 6 to 8 Br, each Tl shares faces with 0 to 2 Tl and 0 to 1 Mn, edges with 1 to 5 Tl and 1 to 2 Mn, and corners with 4 to 8 Tl and 1 to 4 Mn. Through its 4 to 6 Br, each Mn shares faces with 0 to 4 Tl, edges with 2 to 3 Tl, and corners with 3 to 7 Tl.", "Another structure of this formula, one from Alexandria in space group P3, lies 9 meV per atom above the crystal.", "The magnetic order is undecided, since the lowest states are too close to rank with confidence.", "Against the structure on which the magnetic orders were first compared, the lowest one's relaxation strains the crystal by up to 1.7% and shifts atoms by up to 0.76 Å.", "Occupations of the d shells' natural orbitals, out of 1 for each spin, with U = 1.7 eV on Mn: Mn2, majority 1.00 × 3, 0.99 × 2 and minority 0.09, 0.08, 0.06, 0.03 × 2; Mn1, majority 1.00 × 3, 0.99 × 2 and minority 0.08, 0.07 × 2, 0.03 × 2; Mn4, majority 1.00 × 3, 0.99 × 2 and minority 0.09, 0.08, 0.06, 0.03 × 2; Mn3, majority 1.00 × 3, 0.99 × 2 and minority 0.08, 0.07 × 2, 0.04, 0.03. Other sites are left out.", "The electrons with a U may settle in several states, and this is the lowest that a search found in this cell.", "The band gap runs from the top of the valence bands at the zone-boundary point k = (0, 0, 0.5) in the majority spin to the bottom of the conduction bands at the zone-boundary point k = (0.5, 0, −0.5) in the other. The least direct gap within one spin lies at the zone-boundary point k = (0, 0, 0.5). Here k is in the reciprocal axes of the conventional cell.", "Spin–orbit coupling changes the gap by at most a third, and on average narrows the direct gaps by under a third of the least one, so the bands are taken not to be inverted by it. Its band edges weren't searched for again with spin–orbit coupling, so its gap with that may be too wide."]}, "run_times": {"relaxation_and_ground_state": ["The learned potential PET-OMat, first guess at the structure, which DFT may not use (23 atoms): 12 s on 4 vCPUs (AMD EPYC).", "Our DFT code, r²SCAN+U+rVV10 single point, 71 runs (spin-polarised): from 10 s (23 atoms, 36 k-points, light settings) to 6.0 min (92 atoms, 20 k-points, light settings) on 16 vCPUs, summing to 71 min.", "Our DFT code, r²SCAN+U+rVV10 relaxation, 19 runs (spin-polarised): from 45 s (23 atoms, 36 k-points, 2 steps) to 36 min (92 atoms, 16 k-points, 21 steps) on 16 vCPUs (Intel Xeon), summing to 99 min.", "Our DFT code, r²SCAN+U+rVV10 relaxation, 4 runs (92 atoms, 48 k-points, spin-polarised, 2 steps): 7.0 to 9.6 min each on 32 vCPUs (Intel Xeon), summing to 34 min.", "Our DFT code, r²SCAN+U+rVV10 search for the lowest filling of the orbitals, 2 runs (spin-polarised, light settings): 2.0 min (23 atoms, 8 k-points) and 5.4 min (92 atoms, 3 k-points) on 16 vCPUs (Intel Xeon).", "Our DFT code, r²SCAN+U+rVV10 single point with band energies, 3 runs (46 atoms, spin-polarised): from 92 s (12 k-points, bands at 15 k-points) to 5.0 min (30 k-points, bands at 64 k-points) on 16 vCPUs (Intel Xeon), summing to 10 min.", "Our DFT code, r²SCAN+U+rVV10+SOC single point with band energies (46 atoms, 12 k-points, bands at 15 k-points): 4.4 min on 16 vCPUs (Intel Xeon).", "Together these used 69 vCPU-hours."]}}